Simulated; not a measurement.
{"formula": "MgTi5", "space_group": "Cm", "property": "orbital make-up of the electronic states", "method": {"name": "r²SCAN, with Löwdin's projections of the states", "program": "our DFT code", "known_error": "In our tests on 61 crystals, our DFT code and VASP agreed within 0.05 eV on a centre and 1 point on a share nine times in ten, but another choice of orbitals often changes a share by 10 to 60% of itself, and typically moves a centre by 0.1 eV, or by 0.3 for an early metal's d and 0.7 for a metal's p."}, "notes": ["Our DFT code projects the states on free atoms' orbitals, made orthogonal by Löwdin's method, and our own script averages over energy, so counts and shares are approximate.", "A shell's centre is the mean energy of the middle 80% of its filled states, over all its element's atoms, and its marks are the means around their 10% and 90% points. Its count includes its share of the bonds, so a formally empty shell has one too.", "Energies are from the Fermi level, and states are counted down to −17 eV. A shell may have gaps between its marks, so its centre is a mean and needn't be a level. Weight in a distant band can pull a mark far out, and the centre too.", "Densities of states are of both spins, and are converged to about 5%, except beside narrow peaks and in dips. Those at the Fermi level are averaged over about 0.1 eV, so beside a steep edge they take in its tail.", "The rest of the states lies in shells that aren't named, such as most elements' outer s, or in no orbital, as between the atoms. Most metals' empty p shells aren't projected on, so their neighbours' counts and shares take in part of that weight."], "caution": "The crystal's structure or ground state is in some doubt; see the notes after the results.", "values": {"filled_shells": {"Ti 3d": {"electrons_per_atom": 3.0, "centre_eV": -1.22, "lower_mark_eV": -2.5, "upper_mark_eV": -0.3}}, "states_at_the_fermi_level_per_eV_per_atom": 0.9, "mean_states_per_eV_per_atom_in_ranges_from_the_fermi_level": {"−1.5 to 0 eV": 1.26, "−0.3 to 0 eV": 0.84, "0 to 0.3 eV": 1.08, "0 to 1.5 eV": 1.43}, "shares_at_the_fermi_level_percent": {"Ti 3d": 84, "the rest": 16}, "states_at_the_fermi_level_per_eV_per_atom_of_its_element": {"Ti 3d": 0.92}}, "structure": {"cell": {"a": 11.008, "b": 2.856, "c": 7.078, "beta": 103.65}, "sites": [["Mg", "2a", 0, 0, 0], ["Ti", "2a", 0.0709, 0, 0.6232], ["Ti", "2a", 0.3293, 0, 0.6655], ["Ti", "2a", 0.3999, 0, 0.3133], ["Ti", "2a", 0.6782, 0, 0.3414], ["Ti", "2a", 0.7341, 0, 0.9669]], "relaxed_in": "r²SCAN", "starting_structure": "a calculated one from the Alexandria database"}, "ground_state": {"method": "r²SCAN", "program": "our DFT code", "energy_above_hull_meV_per_atom": 96, "magnetic_order": "antiferromagnetic"}, "notes_on_the_results": {"notes": ["Within 1.5 eV of the Fermi level the density of states, per eV and atom and averaged over about 0.1 eV, is highest (1.72) at +1.45 eV. Within 1.5 eV of the Fermi level it is lowest (0.78) at −0.10 eV.", "The remaining notes are on the crystal's structure and ground state.", "Another structure of this formula, one from the Materials Project in space group P-6m2, lies 23 meV per atom below the crystal.", "DFT often gives a metal weak moments that the real one lacks, so this one's may not be real."]}, "run_times": {"this_property": ["Our DFT code, r²SCAN single point with density of states (12 atoms, 240 k-points, 1,380-point k-mesh for the density of states, spin-polarised): 15 min on 16 vCPUs (Intel Xeon)."]}}